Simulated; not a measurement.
{"formula": "TlCrHfSe4", "space_group": "P2/m", "property": "relaxed structure and formation energy", "method": {"name": "r²SCAN+rVV10", "program": "our DFT code"}, "notes": ["A learned potential took the relaxation's first steps, and DFT finished it. No distortion of lower symmetry was looked for, except any that an order of spins or orbitals brings, so the crystal may be unstable against one.", "The values with spin–orbit coupling rest on a further run, with no atom moved and the spins started along c. All the others leave it out. In our tests on six compounds, our DFT code and VASP differed by 0.01 eV per atom on average in the coupling's effect on the formation energy.", "The hull is built from a list of measured and predicted phases of these elements, in the same method. Most of those were relaxed by a learned potential and then loosely by DFT, which in a few left the potential's cell as it was.", "In our tests the cohesive energies of 22 transition metals missed by 0.4 eV per atom on average, and a compound carries its elements' errors in proportion.", "Without spin–orbit coupling, which lowers free atoms of Tl, Pb, Bi and Po, the cohesive energy is too high.", "A label such as Se1 counts that element's sites, in the structure's order.", "Our list of phases has no other structure of this formula, so none was compared.", "Its gap is called direct or indirect in the zone of the magnetic cell, which is twice as large as the crystal's primitive cell and folds its bands.", "Without a U, the gap in r²SCAN+rVV10 of a compound with moments on an open d shell can be several times too narrow.", "With spin–orbit coupling a gap in r²SCAN+rVV10 is usually too narrow, so it needn't be nearer the real one than the gap without.", "r²SCAN+rVV10 can choose the wrong magnetic order, or give one to a crystal that really has none."], "values": {"formation_energy_eV_per_atom": -1.063, "energy_above_hull_meV_per_atom": 17, "cohesive_energy_eV_per_atom": 4.43, "band_gap_eV": 0.84, "gap_is_direct": true, "least_direct_gap_eV": 0.84, "density_g_per_cm3": 6.57, "volume_Å3_per_atom": 27.1, "magnetic_order": "antiferromagnetic", "kind_of_order_is_decided_in_this_method": true, "net_moment_μB_per_formula_unit": 0.0, "formation_energy_with_spin_orbit_eV_per_atom": -1.04, "band_gap_with_spin_orbit_eV": 0.7, "dimensions_of_bonding": 3, "is_polar": false, "nearest_neighbours_Å": {"Cr–Se": 2.57, "Hf–Se": 2.64, "Tl–Se": 3.25}, "neighbours": {"Tl": "6 Se (4 at 3.25 and 2 at 3.27 Å) and 2 Tl at 3.76 Å", "Cr": "6 Se (4 at 2.57 and 2 at 2.59 Å) [CrSe₆ octahedron, angles 86 to 94°]", "Hf": "6 Se (2 at 2.64 and 4 at 2.66 Å) [HfSe₆ octahedron]", "Se1": "1 Cr at 2.59 Å, 2 Hf at 2.66 Å and 1 Tl at 3.27 Å", "Se2": "2 Cr at 2.57 Å, 1 Hf at 2.64 Å and 2 Tl at 3.25 Å"}, "shortest_distances_of_other_pairs_Å": {"Cr–Hf": 3.71, "Cr–Cr": 3.76, "Hf–Hf": 3.76, "Tl–Cr": 3.95}, "lowest_mixture_of_other_formulas": [{"formula": "TlCr3Se5", "space_group": "C2/m", "share_of_atoms": 0.429, "formation_energy_eV_per_atom": -0.804, "structure_is_from": "the Materials Project"}, {"formula": "HfSe2", "space_group": "P-3m1", "share_of_atoms": 0.286, "formation_energy_eV_per_atom": -1.545, "structure_is_from": "the Materials Project"}, {"formula": "Tl2HfSe3", "space_group": "P2_1/m", "share_of_atoms": 0.286, "formation_energy_eV_per_atom": -1.028, "structure_is_from": "the Materials Project"}], "energy_above_that_mixture_meV_per_atom": 17}, "structure": {"cell": {"a": 6.386, "b": 3.762, "c": 7.9, "beta": 91.41}, "sites": [["Tl", "1a", 0, 0, 0], ["Cr", "1c", 0, 0, 0.5], ["Hf", "1h", 0.5, 0.5, 0.5], ["Se", "2m", 0.3337, 0, 0.693], ["Se", "2n", 0.1481, 0.5, 0.3166]], "relaxed_in": "r²SCAN+rVV10", "before_relaxation": {"source": "a calculated one, made by putting other elements into a structure from the Materials Project or the Crystallography Open Database and relaxing it with the learned potential PET-OMat", "space_group": "P2/m", "cell": {"a": 6.404, "b": 3.788, "c": 8.076, "beta": 91.54}, "sites": [["Tl", "1a", 0, 0, 0], ["Cr", "1c", 0, 0, 0.5], ["Hf", "1h", 0.5, 0.5, 0.5], ["Se", "2m", 0.3335, 0, 0.6898], ["Se", "2n", 0.1457, 0.5, 0.3195]]}}, "notes_on_the_results": {"notes": ["Through its 6 Se, Tl shares faces with 2 Cr, edges with 2 Tl, and corners with 4 Cr and 8 Hf. Through its 6 Se, Cr shares faces with 2 Tl, edges with 2 Cr and 4 Hf, and corners with 4 Tl. Through its 6 Se, Hf shares edges with 4 Cr and 2 Hf, and corners with 8 Tl.", "The formation energy is relative to hcp Tl, antiferromagnetic bcc Cr, hcp Hf and trigonal Se."], "on_the_method": {"known_error": "On compounds with a large volume per atom in our tests, it missed measured formation enthalpies by 0.06 eV per atom and volumes by 1.7% on average. Its competing phases and elements may have used any of our builds. Put on one zero, their energies agreed within 0.13 meV per atom in nine of ten, but about one magnetic run in fifty ended in another state."}}, "run_times": {"relaxation_and_ground_state": ["Our DFT code, r²SCAN+rVV10 single point, 5 runs (7 atoms): from 16 s (96 k-points, light settings) to 26 s (96 k-points, spin-polarised, light settings) on 4 vCPUs (Intel Xeon), summing to 1.9 min.", "Our DFT code, r²SCAN+rVV10 single point, 9 runs (spin-polarised): from 8 s (14 atoms, 48 k-points, light settings) to 39 s (7 atoms, 256 k-points) on 16 vCPUs, summing to 2.8 min.", "Our DFT code, r²SCAN+rVV10 relaxation, 4 runs (spin-polarised): from 10 s (7 atoms, 200 k-points, 4 steps) to 23 s (7 atoms, 200 k-points, 5 steps) on 16 vCPUs (AMD EPYC), summing to 62 s.", "Our DFT code, r²SCAN+rVV10 single point with band energies, 3 runs (14 atoms, spin-polarised): from 9 s (36 k-points, bands at 12 k-points) to 38 s (100 k-points, bands at 124 k-points) on 16 vCPUs (AMD EPYC), summing to 70 s.", "Our DFT code, r²SCAN+rVV10+SOC single point with band energies, 2 runs (14 atoms, 36 k-points): 43 s (bands at 12 k-points) and 49 s (with a search for the band edges over many further k-points) on 16 vCPUs.", "Together these used 1.9 vCPU-hours."]}}